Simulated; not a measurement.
{"formula": "Eu2Rh5B4", "space_group": "Fmmm", "property": "magnetic moments under pressure", "method": {"name": "r²SCAN, from cells of slightly less and more volume with the shape and atoms relaxed, at 0 K", "program": "dft", "known_error": "In our tests of r²SCAN on three strongly magnetic metals, the net moment's fall with pressure was within 12% of the measured one in two of them, but three times too small in YFe₂, and in 29 crystals whose d ln m/d ln V was 1 or more, another meta-GGA found no magnetic order in half, and typically differed by a factor of two in the rest."}, "notes": ["The remaining notes are on the crystal's structure and ground state.", "r²SCAN puts Eu's filled 4f levels too high, which narrows the gap of a compound of divalent Eu or closes it, and its volume can be 5% too small. It also binds trivalent Eu too weakly, by about 0.6 eV for each Eu atom beyond its usual error, in our test against measurement.", "r²SCAN can choose the wrong magnetic order in a metal."], "values": {"log_moment_slope_with_log_volume": 0.08, "hydrostatic_bulk_modulus_GPa": 174}, "structure": {"cell": {"a": 5.496, "b": 9.929, "c": 11.241}, "sites": [["Eu", "8i", 0, 0, 0.3575], ["Rh", "4a", 0, 0, 0], ["Rh", "8e", 0.25, 0.25, 0], ["Rh", "8f", 0.25, 0.25, 0.25], ["B", "16m", 0, 0.1618, 0.1296]], "relaxed_in": "r²SCAN", "starting_structure": "a measured one from the Crystallography Open Database"}, "ground_state": {"method": "r²SCAN", "program": "dft", "energy_above_hull_meV_per_atom": 0, "magnetic_order": "ferromagnetic"}, "notes_on_the_results": {"notes": ["With 2% less and more volume (steps of 0.02 in ln V), and the shape and atoms relaxed, in the same magnetic order, the pressure changes by +3.63 and −3.31 GPa, which is a bulk modulus of 174 GPa. Each 1% of volume changes a by 0.31%, b by 0.43% and c by 0.26%.", "The integral of the spin density's size, which is 1.29 μB per atom, changes by −0.15% when squeezed and by +0.16% when stretched, so d ln m/d ln V is 0.08. The net moment changes by −0.002 and +0.002 μB per formula unit."]}, "run_times": {"this_property": ["r²SCAN relaxation in a fixed cell, 6 runs (11 atoms, 640 k-points, spin-polarised): from 22 s (1 step) to 74 s (4 steps) on 16 vCPUs (AMD EPYC), summing to 4.2 min."]}}